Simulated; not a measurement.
{"material": "amorphous Ti₀.₇Ta₀.₃O₂.₁₅ on GaN", "family": "amorphous insulators on GaN and silicon carbide", "design": {"channel": "GaN", "host": "Ti", "guest": "Ta", "share": 0.3, "nitrogen": 0}, "what": "one cell of amorphous Ti₀.₇Ta₀.₃O₂.₁₅", "formula": "Ta10Ti23O71", "method": "Quenched from the melt with the learned potential PET-MAD, which also gave the vibrations, and relaxed with its cell in r²SCAN (our DFT code). The gap with vibrations is from one snapshot, so its difference from the gap at rest is noisy. A gap is at Γ. It passes over one filled level for every 20 anions, and up to as many empty ones that are spread over fewer than ten atoms. The number of empty levels that are passed over is 3 in r²SCAN, 2 in HSE06, and in dielectric-dependent PBE0 2 at rest and 3 in the snapshot. So those four gaps may not all end on the same level. With 2 empty levels passed over in each, and the same filled ones, the gaps would be 3.56, 4.73, 5.34 and 4.99 eV. Our DFT code is version 0.2.0, and VASP is version 6.6.1, in our patched build r10. PET-MAD gives forces in two ways, as the gradient of its energy and by a quicker direct prediction, which needn't agree with it. This cell was quenched with the gradient, and the glasses in the method's own check against measurements with the direct forces. The optical permittivity is from r²SCAN in VASP.", "check_against_measurements": {"summary": "Barriers for holes were compared with 18 photoemission values from three groups, mostly of simple oxides on GaN. A change of insulator within one group's values was 0.63 eV off, against 1.03 eV for predicting no change, but among the metal oxides alone it was hardly better than predicting no change. Barriers for electrons failed the same check (1.6 eV off, no better than no change), and oxynitrides, the interface's own dipole and the other properties are unchecked.", "properties": {"barrier for holes": {"bar": "missed, with an error in a change of 0.63 eV, where 0.5 was allowed and predicting no change gives 1.03", "least_change_taken_as_resolved": "0.65 eV"}}, "failed": {"barrier for electrons": "an error in a change of 1.63 eV, against a bar of 0.50 and 1.60 for predicting no change"}}, "known_limit": "Against 12 measured cases on GaN and SiC, ten of this method's conduction edges were within about 0.8 eV, as often high as low. MgO's was about 3 eV too low, and that of an oxide of Al and Ti 1.5 eV too high. So a change in the barrier for electrons between insulators was no better than predicting none.", "caveats": ["By our own rule, a cell is partly crystallised if its cations' strongest Bragg peak is over half a perfect crystal's. Glassy ones have 0.15 to 0.4 of it, and some lie between.", "The hybrid's gaps of these glasses can miss those of real films by about 2 eV either way. Silica's is 9.9 eV against a measured 8.9 (Afanas'ev and Stesmans, 2000), and MgO's barriers on GaN are 2.3 eV for holes and 0.1 for electrons, against a measured 1.2 and 2.8 (Supardan and colleagues, 2019)."], "quench_ps": 14.1, "partly_crystallised": false, "density_g_cm3": 4.473, "optical_permittivity_zz": 4.287, "gap_ev": {"r2scan": 3.579, "hse06": 4.735, "dielectric_dependent_pbe0": 5.341, "dielectric_dependent_pbe0_with_vibrations": 5.027}, "cations": {"Ta": {"anions_around": 5.8, "median_bond_angstrom": 1.966}, "Ti": {"anions_around": 5.087, "median_bond_angstrom": 1.882}}, "largest_force_left_ev_angstrom": 0.026, "structure_from_learned_potential": {"lattice_angstrom": [[11.544, 0.0, 0.0], [0.0, 11.544, 0.0], [0.0, 0.0, 11.544]], "sites_fractional": [["Ta", 0.0942, 0.0621, 0.6305], ["Ta", 0.0929, 0.3254, 0.8427], ["O", 0.2332, 0.6745, 0.1668], ["O", 0.2123, 0.1648, 0.5783], ["O", 0.268, 0.6226, 0.6281], ["O", 0.5637, 0.7447, 0.5272], ["O", 0.4641, 0.0519, 0.3623], ["Ti", 0.95, 0.8785, 0.2907], ["O", 0.9754, 0.5762, 0.2917], ["O", 0.2282, 0.3344, 0.7442], ["Ta", 0.4857, 0.9159, 0.4471], ["O", 0.1378, 0.9413, 0.5344], ["O", 0.9982, 0.4469, 0.8069], ["Ti", 0.5173, 0.9436, 0.7801], ["Ta", 0.5813, 0.1272, 0.5929], ["Ti", 0.464, 0.1715, 0.2479], ["O", 0.46, 0.7905, 0.1075], ["O", 0.8683, 0.6269, 0.8627], ["O", 0.1306, 0.7049, 0.8151], ["O", 0.8513, 0.3771, 0.6431], ["O", 0.7358, 0.5863, 0.6793], ["Ta", 0.2956, 0.6751, 0.7776], ["Ti", 0.4551, 0.5234, 0.9345], ["O", 0.6498, 0.9893, 0.497], ["Ti", 0.004, 0.1533, 0.3622], ["O", 0.9315, 0.9678, 0.1681], ["O", 0.5858, 0.7958, 0.7609], ["Ti", 0.2709, 0.9501, 0.8529], ["O", 0.4688, 0.9852, 0.6032], ["O", 0.3355, 0.8597, 0.447], ["O", 0.3831, 0.4727, 0.0734], ["O", 0.2718, 0.9103, 0.2398], ["O", 0.078, 0.0113, 0.3323], ["O", 0.7202, 0.7614, 0.0326], ["Ti", 0.3118, 0.5383, 0.5011], ["O", 0.6131, 0.2355, 0.225], ["Ti", 0.1894, 0.9013, 0.3805], ["Ti", 0.2953, 0.2968, 0.6031], ["O", 0.7805, 0.4312, 0.2827], ["O", 0.7823, 0.8266, 0.6269], ["O", 0.7664, 0.1349, 0.595], ["O", 0.8151, 0.5623, 0.0973], ["Ti", 0.8364, 0.4938, 0.7554], ["Ti", 0.8806, 0.2273, 0.6616], ["O", 0.6275, 0.042, 0.7367], ["O", 0.0134, 0.215, 0.945], ["O", 0.6325, 0.6373, 0.2283], ["Ti", 0.7423, 0.6127, 0.9758], ["O", 0.555, 0.8155, 0.3245], ["O", 0.41, 0.4328, 0.5801], ["O", 0.8768, 0.9378, 0.4198], ["O", 0.5874, 0.5843, 0.9816], ["O", 0.862, 0.1878, 0.3058], ["Ti", 0.2489, 0.3279, 0.3061], ["O", 0.5974, 0.4849, 0.4426], ["Ti", 0.8372, 0.8851, 0.0673], ["Ti", 0.8619, 0.1754, 0.9643], ["O", 0.4234, 0.3219, 0.3546], ["O", 0.1767, 0.3884, 0.974], ["O", 0.1948, 0.4635, 0.2248], ["Ti", 0.7618, 0.2822, 0.2298], ["O", 0.5616, 0.9418, 0.9367], ["O", 0.6207, 0.2336, 0.4683], ["Ti", 0.0131, 0.6842, 0.9187], ["O", 0.0309, 0.2164, 0.7221], ["O", 0.6093, 0.2642, 0.7008], ["O", 0.4837, 0.0809, 0.1204], ["O", 0.0744, 0.5947, 0.027], ["O", 0.7526, 0.6464, 0.4091], ["Ta", 0.5802, 0.6385, 0.3912], ["Ti", 0.6118, 0.0407, 0.0381], ["Ti", 0.1261, 0.6203, 0.289], ["O", 0.3899, 0.0406, 0.8333], ["O", 0.934, 0.0068, 0.6633], ["O", 0.6386, 0.1836, 0.9588], ["O", 0.2972, 0.613, 0.9401], ["O", 0.0875, 0.7867, 0.3262], ["O", 0.8189, 0.2687, 0.0815], ["O", 0.4355, 0.2165, 0.5797], ["O", 0.2475, 0.8843, 0.9948], ["O", 0.3467, 0.83, 0.7713], ["O", 0.504, 0.379, 0.8868], ["Ti", 0.5162, 0.3505, 0.4765], ["Ta", 0.8093, 0.9709, 0.5604], ["Ta", 0.2266, 0.5153, 0.0641], ["Ti", 0.6025, 0.7907, 0.163], ["O", 0.1097, 0.2579, 0.3205], ["O", 0.6759, 0.9345, 0.1509], ["O", 0.4369, 0.5927, 0.787], ["O", 0.7391, 0.4406, 0.869], ["O", 0.4139, 0.6063, 0.4015], ["O", 0.2372, 0.3814, 0.4716], ["Ti", 0.303, 0.8157, 0.1246], ["Ta", 0.6407, 0.3018, 0.8505], ["O", 0.8541, 0.7701, 0.2239], ["O", 0.9516, 0.8147, 0.9837], ["Ta", 0.8161, 0.59, 0.2668], ["O", 0.3133, 0.2195, 0.2127], ["Ti", 0.6643, 0.7259, 0.6518], ["O", 0.8036, 0.0248, 0.9888], ["O", 0.1775, 0.5945, 0.424], ["O", 0.8146, 0.2262, 0.818], ["O", 0.1493, 0.0122, 0.7766], ["O", 0.9846, 0.1617, 0.5177]]}, "structure_after_r2scan": {"lattice_angstrom": [[11.599, -0.082, 0.37], [-0.082, 11.002, -0.083], [0.37, -0.083, 11.785]], "sites_fractional": [["Ta", 0.0861, 0.0428, 0.6379], ["Ta", 0.0866, 0.3335, 0.8357], ["O", 0.2385, 0.6677, 0.1476], ["O", 0.2184, 0.1429, 0.586], ["O", 0.2704, 0.6384, 0.606], ["O", 0.5466, 0.7525, 0.5349], ["O", 0.4605, 0.0614, 0.3808], ["Ti", 0.961, 0.8685, 0.2826], ["O", 0.9764, 0.5626, 0.2677], ["O", 0.2259, 0.3387, 0.7336], ["Ta", 0.4821, 0.9184, 0.4649], ["O", 0.1316, 0.9188, 0.5367], ["O", 0.0117, 0.478, 0.8146], ["Ti", 0.4987, 0.9775, 0.8127], ["Ta", 0.6001, 0.1348, 0.5898], ["Ti", 0.4504, 0.1836, 0.2771], ["O", 0.4675, 0.7931, 0.109], ["O", 0.8609, 0.6377, 0.8577], ["O", 0.1454, 0.7161, 0.8073], ["O", 0.878, 0.3869, 0.6459], ["O", 0.7102, 0.586, 0.6997], ["Ta", 0.3063, 0.6786, 0.7541], ["Ti", 0.4661, 0.5245, 0.9007], ["O", 0.6562, 0.987, 0.496], ["Ti", 0.9905, 0.1421, 0.3759], ["O", 0.9504, 0.9682, 0.1672], ["O", 0.5845, 0.8371, 0.7714], ["Ti", 0.2481, 0.946, 0.8627], ["O", 0.4782, 0.996, 0.6135], ["O", 0.3335, 0.8589, 0.4556], ["O", 0.3942, 0.4831, 0.0427], ["O", 0.2835, 0.9076, 0.2486], ["O", 0.0865, 0.0099, 0.3375], ["O", 0.7279, 0.7716, 0.041], ["Ti", 0.3164, 0.5338, 0.4882], ["O", 0.612, 0.1981, 0.2163], ["Ti", 0.1914, 0.8956, 0.3854], ["Ti", 0.2998, 0.2834, 0.6031], ["O", 0.7686, 0.4185, 0.2875], ["O", 0.7527, 0.8004, 0.6156], ["O", 0.7693, 0.1115, 0.6136], ["O", 0.8062, 0.5481, 0.0884], ["Ti", 0.8262, 0.5052, 0.7529], ["Ti", 0.8831, 0.2274, 0.6638], ["O", 0.5847, 0.1162, 0.767], ["O", 0.99, 0.2409, 0.9403], ["O", 0.6359, 0.6391, 0.2288], ["Ti", 0.7422, 0.6186, 0.9746], ["O", 0.5592, 0.824, 0.3328], ["O", 0.4042, 0.4415, 0.575], ["O", 0.8838, 0.9154, 0.4157], ["O", 0.5891, 0.6005, 0.9511], ["O", 0.8449, 0.157, 0.3385], ["Ti", 0.2008, 0.3486, 0.3242], ["O", 0.6097, 0.5086, 0.4805], ["Ti", 0.8646, 0.8791, 0.0625], ["Ti", 0.8443, 0.1782, 0.9718], ["O", 0.4718, 0.3367, 0.3558], ["O", 0.1882, 0.3635, 0.958], ["O", 0.1818, 0.4474, 0.1898], ["Ti", 0.7549, 0.2539, 0.2559], ["O", 0.5421, 0.9853, 0.9527], ["O", 0.6398, 0.2334, 0.4603], ["Ti", 0.0241, 0.6605, 0.8987], ["O", 0.029, 0.2121, 0.7237], ["O", 0.6508, 0.2996, 0.6696], ["O", 0.442, 0.105, 0.1362], ["O", 0.0899, 0.5858, 0.0087], ["O", 0.7597, 0.6541, 0.3918], ["Ta", 0.5888, 0.6496, 0.3948], ["Ti", 0.5855, 0.0807, 0.0772], ["Ti", 0.1274, 0.6072, 0.2655], ["O", 0.3543, 0.0584, 0.8499], ["O", 0.9306, 0.9706, 0.6579], ["O", 0.6622, 0.1967, 0.9749], ["O", 0.3015, 0.5803, 0.8894], ["O", 0.0952, 0.7728, 0.323], ["O", 0.8273, 0.2371, 0.1192], ["O", 0.4541, 0.2282, 0.5872], ["O", 0.2445, 0.8858, 0.0063], ["O", 0.3512, 0.8417, 0.7785], ["O", 0.5097, 0.3725, 0.8589], ["Ti", 0.535, 0.3613, 0.4867], ["Ta", 0.8079, 0.9431, 0.5578], ["Ta", 0.2335, 0.5001, 0.04], ["Ti", 0.6032, 0.8026, 0.1697], ["O", 0.0603, 0.2821, 0.3328], ["O", 0.6588, 0.9585, 0.1535], ["O", 0.4668, 0.6247, 0.7522], ["O", 0.7433, 0.4288, 0.8657], ["O", 0.4258, 0.5995, 0.3903], ["O", 0.2399, 0.364, 0.4782], ["Ti", 0.3108, 0.8196, 0.1254], ["Ta", 0.6452, 0.2807, 0.8272], ["O", 0.8673, 0.7635, 0.2084], ["O", 0.9708, 0.7978, 0.9782], ["Ta", 0.8151, 0.5794, 0.2523], ["O", 0.2935, 0.232, 0.2754], ["Ti", 0.6146, 0.7167, 0.6752], ["O", 0.8408, 0.0164, 0.979], ["O", 0.1896, 0.5455, 0.3835], ["O", 0.8123, 0.2135, 0.8112], ["O", 0.1289, 0.996, 0.782], ["O", 0.9844, 0.1494, 0.5298]]}, "run_times": ["r²SCAN and HSE06 on the channel's crystal in our DFT code (4 atoms): 11 s on 16 vCPUs (Intel Xeon).", "melt and quench of the insulator on the channel with PET-MAD, 10 runs (284 atoms): 554 to 1,378 s each on 16 vCPUs (AMD EPYC, Intel Xeon).", "r²SCAN relaxation of the stack in our DFT code, 10 runs (374 atoms): 378 to 1,864 s each on 16 vCPUs (Intel Xeon).", "melt, quench and vibrations of the glass with PET-MAD, on its energy's gradient, 6 runs (104 atoms): 3,385 to 3,578 s each on 4 vCPUs (AMD EPYC).", "r²SCAN relaxation of the glass in our DFT code, 6 runs (104 atoms): 181 to 881 s each on 16 vCPUs (AMD EPYC, Intel Xeon).", "levels of the glass in our DFT code, once with HSE06 and twice with dielectric-dependent PBE0, 6 runs (104 atoms): 277 to 481 s each on 16 vCPUs (AMD EPYC, Intel Xeon)."]}